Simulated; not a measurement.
{"formula": "AgNi2AuO4", "space_group": "P-6m2", "property": "Mössbauer parameters", "of": {"nucleus": "197Au"}, "method": {"name": "r²SCAN", "program": "dft", "known_error": "Those of linear gold(I) were 11 to 38% too small, and those of square-planar gold(III) up to 1.9 mm/s off, most of all where the measured one is near zero. These runs use the DFT code's usual PAW data, as the ground state did."}, "notes": ["The hyperfine field rests on the calculated magnetic order, leaves out its orbital and dipolar parts, which can be as large, and isn't given as a value. It has hardly been tested at this nucleus, and may be several times off.", "Spin–orbit coupling is left out, which can move the gradients at and beside Au. In our tests it moved some heavy elements' by next to nothing, and Bi's in Bi₂Se₃ by over half.", "The gradients are those of the magnetic state, whose order, uneven filling of the orbitals or slight distortion can give a site a gradient or an asymmetry that the structure's symmetry forbids.", "The remaining notes are on the crystal's structure and ground state.", "r²SCAN+U can choose the wrong magnetic order, or give one to a crystal that really has none."], "caution": "The crystal's structure or ground state is in some doubt; see the notes after the results.", "structure": {"cell": {"a": 2.965, "c": 12.115}, "sites": [["Ag", "1a", 0, 0, 0], ["Ni", "2h", "1/3", "2/3", 0.2509], ["Au", "1f", "2/3", "1/3", 0.5], ["O", "2g", 0, 0, 0.1694], ["O", "2i", "2/3", "1/3", 0.3343]], "relaxed_in": "r²SCAN+U (U = 2.4 eV on Ni)", "starting_structure": "a calculated one from the Open Quantum Materials Database"}, "values": {"sites": {"Au": {"isomer_shift_mm_per_s": null, "quadrupole_splitting_mm_per_s": -2.73, "Vzz_1e21_V_per_m2": -25.8, "asymmetry": 0, "Vzz_axis": "along c (towards a neighbouring O)", "contact_hyperfine_field_T": null}}}, "ground_state": {"method": "r²SCAN+U", "program": "dft", "energy_above_hull_meV_per_atom": 6, "magnetic_order": "ferromagnetic"}, "notes_on_the_results": {"notes": ["The parameters are for atoms at rest. Velocities are for the γ ray of 77.3 keV. They are calculated without the U, on the structure and in the magnetic order that r²SCAN+U gave. The splitting has the sign of eQVzz, for the ground level's tabulated quadrupole moment Q of +547 mb (Stone, IAEA, INDC(NDS)-0833, 2021).", "At Au the isomer shift comes out as +0.82 mm/s.", "At Au the calculation gives a contact hyperfine field of −92.1 T, counted as positive along the crystal's net spin moment.", "By Löwdin's projections in the DFT code, Au's d orbitals hold 9.42 electrons, and dxy + dx²−y² − (dxz + dyz)/2 − dz² is +0.43, with z along the axis of Vzz. These counts move charge from anions to cations, so they compare only between sites with like neighbours, and to about 0.03 electron. A positive imbalance makes Vzz more positive, but uneven p orbitals, which aren't counted, often outweigh it.", "The isomer shift is against a source in Pt, from the density at the nucleus by a straight line that is fitted to the measured shifts of 12 sites. It misses those by nearly a fifth of their range, so the shift isn't given as a value.", "The remaining notes are on the crystal's structure and ground state.", "The electrons with a U may settle in several states, and this is the lowest that a search found in this cell.", "The crystal comes out as a metal with its U, which suits insulators: a U favours moments, and an order of charges or orbitals that would open a gap can be missed."]}, "run_times": {"this_property": ["r²SCAN single point with electric field gradients (8 atoms, 5,103 k-points, spin-polarised): 2.0 min on 4 vCPUs (Intel Xeon).", "r²SCAN single point with electric field gradients on a coarser k-mesh as a check (8 atoms, 2,646 k-points, spin-polarised): 2.6 min on 4 vCPUs (Intel Xeon).", "r²SCAN single point, 3 runs (8 atoms, spin-polarised): from 26 s (128 k-points) to 2.8 min (1,156 k-points) on 4 vCPUs (Intel Xeon), summing to 4.8 min.", "Together these used 38 vCPU-minutes."]}}